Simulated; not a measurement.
{"what": "Modifying a surface, as before an etch: Br replaced by F, on Si(100)-(2×1), with one Br on each dimer atom", "coverage": "2 exchanges in the cell, which is 1.7 per nm², or 1/4 for each (1×1) cell of the unreconstructed face", "series": "The coverage changes, through 1, 2, 4, 6 and 8 in the cell.", "method": "Plane-wave PAW DFT in our DFT code, with a smooth cutoff centred on 570 eV, a Γ-centred 3×3 mesh, a dipole correction, and Gaussian smearing of 0.02 eV, extrapolated to zero. Slabs and gases were relaxed in r²SCAN+rVV10. RPBE, rev-vdW-DF2 and HSE06 are single points on the r²SCAN+rVV10 structures and lattice, and of those only rev-vdW-DF2 has dispersion. The cell keeps the untreated lattice, so a modified layer can be strained. Energies have no zero-point, thermal or spin–orbit terms, and none is a barrier. Each slab's energy had a search for lower electronic states, spin-polarised ones included (a lighter one in HSE06). Each gas is the lowest of a few shapes, in each functional's own lowest spin, which needn't be the measured ground state.", "starting_surface": "Br₈H₁₆Si₅₆, over 118.2 Å². The slab was cut from the bulk crystal, with 7 atomic layers and an H-capped back. The lowest 2 layers and their H are held.", "search": "Basin hopping with short anneals, on the learned potentials PET-MAD-XS and PET-MAD-S (1.6), which have no spin, tried 5,256 structures, with the added atoms on the surface, in its bonds and beneath it. The surface's own atoms could move, but none was added or lost beyond the exchange, which fixes only the net composition. A structure didn't count if a molecule had come off, if two like added atoms had bonded, if one lay among the held atoms, or if it stood over 6 Å above the starting top. DFT calculated 4 of them and relaxed 3, with PET-MAD-S choosing the optimiser's steps. The lowest in this cell needn't be the real surface's form, nor one that it can reach.", "known_errors": "This kind's check against measurements passed for structures, and missed for energies and levels. In r²SCAN+rVV10, 25 bond lengths of adatoms on metals, Si and Ge were off by a mean 1.3% (0.03 Å), and the commonest site was right in all 30 layers, though for I on Ni(100) the lowest structure was a rebuilt one, and not the measured overlayer. It overbound H, O, Cl and I on metals by a mean 12% of the bond to the free atom (0.41 eV in 14 cases, against a mark of 8%), and by 28% in the four with a halogen. On those 14, rev-vdW-DF2 erred by 12% and RPBE by 5%. They take the lowest calculated coverage, which can be below the measured one. In r²SCAN+rVV10, eight changes of a work function, ionisation energy or electron affinity were off by a mean 38% (0.51 eV, against a mark of 25%), and 11 of 12 measured signs were right. The largest error was 87% (2.6 eV), for O on diamond, where the search found a rebuilt layer that the real surface needn't have. No binding energy was checked on a semiconductor. Against nine measured enthalpies of reactions among main-group gases, the bare electronic energies were off by a mean 2% (0.16 eV) in r²SCAN+rVV10, 8% in RPBE, 5% in rev-vdW-DF2 and 2% in HSE06. Against four of tungsten's fluorides, which also lack spin–orbit coupling, r²SCAN+rVV10 overbound by a mean 7% (0.9 eV). Removal energies haven't been checked against measurements, and aren't etch rates. They can jump by several eV between coverages, with how well the hole heals. Of about 1,600 whose remaining atoms another calculation also reached, a fifth were over 10% lower with the rest in its lowest known form. RPBE's removal energies can be far below the others'. In one test each on Si, TiN and HfO₂, relaxing the slabs in RPBE at its own volume raised them by 1, 5 and 19% (up to 0.65 eV), which closed under a fifth of that difference. A second search, twice as hard and from another seed, ended over 0.05 eV a cell above or below the first in 3 of 78 plain overlayers, and in 33 of 76 rebuilt layers. Those 33 differed by a median 3% of the mean reaction energy (0.04 eV), and four by over 10%. On the same structures and one k-point, VASP differed from our DFT code by a mean 0.7% in both 173 reaction energies (0.01 eV) and 100 removal energies (0.03 eV).", "lowest_structure_in_r²SCAN+rVV10": "The added atoms lie on the surface, and break none of its back bonds.", "reaction_energies_eV (negative is downhill)": [{"reaction": "Br(surface) + HF(g) → F(surface) + HBr(g)", "mean_from_the_starting_surface": {"r²SCAN+rVV10": -0.17, "RPBE": -0.38, "rev-vdW-DF2": -0.14, "HSE06": -0.23}, "methods_on_its_sign": "they agree", "mean_from_1_to_2_in_the_cell": {"r²SCAN+rVV10": -0.17, "RPBE": -0.37, "rev-vdW-DF2": -0.14, "HSE06": -0.23}}, {"reaction": "Br(surface) + 1/2 F₂(g) → F(surface) + 1/2 Br₂(g)", "mean_from_the_starting_surface": {"r²SCAN+rVV10": -2.46, "RPBE": -2.6, "rev-vdW-DF2": -2.41, "HSE06": -2.6}, "methods_on_its_sign": "they agree"}], "taking_off_an_atom": {"about": "The energy to take one atom of the surface into the gas, alone or with ligands from within 5 Å. PET-MAD-S ranked up to 12 unlike atoms that have enough within that reach, mostly with only their own and the nearest others, and DFT relaxed what the easiest of those left behind. That had no further search, so each value is an upper bound on its reaction's energy in this cell. A lone atom was taken from a modified site. Bonds and moves are net changes, since a like atom can drop into the hole. Only these products were tried.", "from_this_surface": [{"leaves_as": "SiF(g)", "its_unpaired_electrons_in_r²SCAN+rVV10": 1, "energy_eV": {"r²SCAN+rVV10": 6.16, "RPBE": 5.08, "rev-vdW-DF2": 5.65, "HSE06": 5.9}, "methods_on_the_sign": "they agree", "bonds_cut": {"Si–Si": 3}, "its_ligands": "It had 1 of its 1 ligand already.", "atoms_tried": 4, "largest_move_of_the_rest_Å": 1.32}, {"leaves_as": "SiF₂(g)", "its_unpaired_electrons_in_r²SCAN+rVV10": 0, "energy_eV": {"r²SCAN+rVV10": 4.92, "RPBE": 3.88, "rev-vdW-DF2": 4.11, "HSE06": 4.63}, "methods_on_the_sign": "they agree", "bonds_cut": {"Si–Si": 3, "Si–Br": 1, "Si–F": 2}, "net_bonds_gained_by_the_rest": {"Si–Br": 1}, "its_ligands": "It had none of its 2 ligands, and took 2 from other atoms.", "atoms_tried": 3, "largest_move_of_the_rest_Å": 2.1}], "from_the_starting_surface": [{"leaves_as": "SiBr(g)", "its_unpaired_electrons_in_r²SCAN+rVV10": 1, "energy_eV": {"r²SCAN+rVV10": 6.14, "RPBE": 4.78, "rev-vdW-DF2": 5.68, "HSE06": 5.77}, "methods_on_the_sign": "they agree", "bonds_cut": {"Si–Si": 3}, "its_ligands": "It had 1 of its 1 ligand already.", "atoms_tried": 2, "largest_move_of_the_rest_Å": 1.47}]}, "the_modified_layer": {"about": "All in r²SCAN+rVV10, as means over each group. For the surface's own atoms, two numbers are the values before and after the modification. Bonds are judged by distance. A back bond joins two of the starting surface's atoms, other than H and terminal groups, and counts as broken once it's 25% longer or another atom has gone into it. ICOHP (more negative for a stronger covalent bond, and not a bond energy) and the bond order ICOBI come from our DFT code's own, still provisional projection, and compare only between bonds of the same elements. Bader's charges are left out where their basins are in doubt. Löwdin's depend on the projection, and show only trends.", "added_atoms": [{"atoms": "2 F, bonded to 1 Si", "height_over_those_Å": 1.5, "Bader_charge_e": -0.88, "Löwdin_charge_e": -0.46, "F–Si": {"length_Å": 1.601, "ICOHP_eV": -8.15, "ICOBI": 0.67}}], "lowest_and_highest_added_atom_over_the_starting_top_Å": [-0.61, -0.6], "mean_distance_to_the_nearest_like_added_atom_Å": {"F": 5.24}, "the_surface's_atoms": [{"atoms": "2 Si, bonded to 1 F of the added atoms", "rise_Å": -0.01, "Bader_charge_e": [0.64, 0.91], "change_of_Löwdin_charge_e": 0.42, "back_bonds_an_atom": {"before": 3.0, "kept": 3.0}, "kept_back_bonds": {"to": "Si", "length_Å": [2.375, 2.373], "ICOHP_eV": [-5.28, -5.45], "ICOBI": [0.878, 0.877]}}], "broken_back_bonds_in_the_cell": 0}, "levels_eV": {"about": "The edges are the highest filled and lowest empty levels on the mesh, from the vacuum over the top face. The whole slab's are often states of its untreated back, so the upper half's take only levels with a third or more of their weight above about the starting slab's middle, and can jump by 1 eV or more as a level crosses that share. They are a thin slab's, which may be surface states, and aren't the bulk's ionisation energy or electron affinity.", "edges": {"r²SCAN+rVV10": {"before": {"whole_slab": [-5.92, -4.67], "upper_half": [-5.92, -4.67]}, "after": {"whole_slab": [-6.09, -4.82], "upper_half": [-6.09, -4.82]}}, "HSE06": {"before": {"whole_slab": [-6.23, -4.54], "upper_half": [-6.23, -4.54]}, "after": {"whole_slab": [-6.42, -4.71], "upper_half": [-6.42, -4.71]}}}, "rise_of_the_vacuum_level_over_the_held_atoms'_potential": {"r²SCAN+rVV10": 0.14, "RPBE": 0.15, "rev-vdW-DF2": 0.15, "HSE06": 0.16}}, "other_structures": {"others_that_r²SCAN+rVV10_relaxed_to_within_0.01_to_0.2_eV_a_cell": 1, "some_with_other_sites_or_bonds (which needn't be the next lowest)": [{"r²SCAN+rVV10_energy_above_this_one_eV_a_cell": 0.51, "added_atoms": "2 F bonded to 1 Si. Broken bonds of the surface's own: 2. New ones: 2."}]}, "structure": {"about": "Relaxed in r²SCAN+rVV10, in Cartesian Å, and without its 56 deepest atoms.", "cell": [[10.872, 0.0, 0.0], [0.0, 10.872, 0.0], [0.0, 0.0, 31.0]], "added": ["F 5.33 2.82 12.43", "F 5.54 8.06 12.43"], "others": ["Br 8.02 5.39 13.06", "Br 2.85 5.48 13.06", "Br 10.86 8.17 13.06", "Br 0.01 2.71 13.05", "Br 2.93 10.82 12.97", "Br 7.94 0.05 12.97", "Si 10.35 8.68 10.95", "Si 0.52 2.20 10.95", "Si 3.25 4.93 10.94", "Si 7.62 5.94 10.94", "Si 4.94 3.21 10.93", "Si 5.93 7.66 10.93", "Si 2.24 0.49 10.92", "Si 8.63 10.38 10.92", "Si 9.44 6.86 9.75", "Si 1.43 4.01 9.75", "Si 1.29 9.57 9.73", "Si 9.58 1.30 9.73", "Si 6.73 4.14 9.72", "Si 4.14 6.73 9.72", "Si 4.02 1.42 9.70", "Si 6.85 9.45 9.70"]}, "beyond_DFT": {"method": "The RPA is exact exchange and the random-phase approximation's correlation on PBEsol's orbitals, in our DFT code, as single points without spin on the r²SCAN+rVV10 structures, and rSE adds renormalised single excitations. The slabs have one shifted k-point, or 2×2 where that needed a large correction, and 10 Å or more of vacuum, and the response a cutoff of 200 eV, with our DFT code's own corrections for the mesh and that cutoff. A 2×2 mesh moved three such energies by at most 2%, and six with large corrections by 1 to 22% (about 0.02 eV at most). 400 eV moved three on Si(100) by about 1%. These values haven't been checked against measurements.", "k_mesh": "1×1", "reaction": "Br(surface) + HF(g) → F(surface) + HBr(g)", "mean_from_the_starting_surface_eV": {"RPA": -0.09, "RPA+rSE": -0.21}}, "run_times": ["r²SCAN+rVV10 relaxation of the starting surface in our DFT code, with other functionals' single points (80 atoms): 328 s on 16 vCPUs (AMD EPYC).", "r²SCAN+rVV10 relaxations of a gas in our DFT code, with other functionals' single points, 7 runs (2 to 3 atoms): 203 to 1,851 s each on 8 vCPUs (AMD EPYC).", "relaxations with the treatment undone, on the learned potential PET-MAD-S (1.6): 192 s on 16 vCPUs (Intel Xeon).", "r²SCAN+rVV10 relaxations of the surfaces that products leave behind, in our DFT code, with other functionals' single points, 4 runs (77 to 78 atoms): 705 to 3,752 s each on 16 vCPUs (AMD EPYC, Intel Xeon).", "HSE06 single points in our DFT code, from r²SCAN+rVV10's states, 4 runs (78 to 80 atoms): 43 to 85 s each on one H100.", "basin hopping on the learned potentials PET-MAD-XS and PET-MAD-S (1.6), 2 runs (80 atoms): 663 to 811 s each on 16 vCPUs (Intel Xeon).", "r²SCAN+rVV10 relaxations of a coverage's candidates in our DFT code, with other functionals' single points (80 atoms): 637 s on 16 vCPUs (AMD EPYC).", "the RPA on PBEsol's orbitals, in our DFT code, 2 runs (80 atoms): 35 to 42 s each on one H100.", "the RPA on PBEsol's orbitals, in our DFT code, 2 runs (2 atoms): 10 to 13 s each on one H200."]}